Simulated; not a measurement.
{"formula": "C24H20BCs", "space_group": "I-42m", "property": "Raman spectrum", "method": {"name": "harmonic modes at Γ, from force constants by displacements in r²SCAN+rVV10, and Born charges and Raman tensors by perturbation theory in r²SCAN, with Placzek's formula for a powder's areas at 532 nm and 300 K, off resonance", "program": "The DFT code, with our own scripts for the modes, their symmetries and their areas", "known_error": "In our tests on 40 insulators, half of 110 measured Raman lines were met within 1.4%, and nine in ten within 7%; the line of largest area was the one that is measured strongest in 8 of 10 crystals (whose spectra we took from memory), and no efficiency was set against a measured one."}, "notes": ["Strongest means of largest area. Widths aren't calculated, and a narrow line may stand taller.", "Only a few kinds of bond are examined in naming a mode's motion, so it may also stretch others.", "Polar modes are given at their transverse frequencies, with only the Raman area that is scattered within about 15 cm⁻¹ of those. Their longitudinal and oblique waves scatter at other frequencies, and are left out of the lines, the total and the shares.", "Stability away from Γ wasn't calculated.", "The remaining notes are on the crystal's structure and ground state.", "The gap in r²SCAN+rVV10 is typically 20 to 30% too narrow, by our tests."], "caution": "Some of these results are doubtful; see the notes after them.", "structure": {"cell": {"a": 11.036, "c": 8.295}, "sites": [["Cs", "2a", 0, 0, 0], ["B", "2b", 0, 0, 0.5], ["C", "8i", 0.0829, 0.0829, 0.3785], ["C", "8i", 0.2116, 0.2116, 0.1347], ["C", "16j", 0.0408, 0.1933, 0.3154], ["C", "16j", 0.1032, 0.2568, 0.1963], ["H", "8i", 0.2408, 0.2408, 0.5393], ["H", "16j", 0.0447, 0.2295, 0.6418], ["H", "16j", 0.0662, 0.341, 0.1496]], "relaxed_in": "r²SCAN+rVV10", "starting_structure": "a measured one from the Crystallography Open Database"}, "values": {"lines_allowed_by_symmetry": 86, "strongest_line_cm-1": 113, "strongest_line_percent_of_area": 12, "strongest_line_efficiency_1e-9_per_cm_per_sr": 120, "total_efficiency_1e-9_per_cm_per_sr": 1000, "lines": [{"frequency_cm-1": 59, "symmetry": "E", "area_percent_of_strongest": 2, "kinetic_energy_and_motion": "C 52%, Cs 43%"}, {"frequency_cm-1": 70, "symmetry": "B1", "area_percent_of_strongest": 10, "kinetic_energy_and_motion": "C 88%; bends C₂₄H₂₀B groups"}, {"frequency_cm-1": 88, "symmetry": "E", "area_percent_of_strongest": 28, "kinetic_energy_and_motion": "C 81%; bends C₂₄H₂₀B groups"}, {"frequency_cm-1": 102, "symmetry": "E", "area_percent_of_strongest": 3, "kinetic_energy_and_motion": "C 73%, Cs 16%; turns C₂₄H₂₀B groups"}, {"frequency_cm-1": 105, "symmetry": "B2", "area_percent_of_strongest": 8, "kinetic_energy_and_motion": "Cs 66%, C 30%"}, {"frequency_cm-1": 113, "symmetry": "A1", "area_percent_of_strongest": 100, "kinetic_energy_and_motion": "C 89%; bends C₂₄H₂₀B groups"}, {"frequency_cm-1": 125, "symmetry": "B2", "area_percent_of_strongest": 72, "kinetic_energy_and_motion": "C 84%; bends C₂₄H₂₀B groups"}, {"frequency_cm-1": 143, "symmetry": "E", "area_percent_of_strongest": 37, "kinetic_energy_and_motion": "C 73%, H 17%; bends C₂₄H₂₀B groups"}, {"frequency_cm-1": 148, "symmetry": "B1", "area_percent_of_strongest": 58, "kinetic_energy_and_motion": "C 79%, H 21%; bends C₂₄H₂₀B groups"}, {"frequency_cm-1": 223, "symmetry": "E", "area_percent_of_strongest": 1, "kinetic_energy_and_motion": "C 85%; bends C₂₄H₂₀B groups"}, {"frequency_cm-1": 244, "symmetry": "A1", "area_percent_of_strongest": 8, "kinetic_energy_and_motion": "C 92%; bends C₂₄H₂₀B groups"}, {"frequency_cm-1": 250, "symmetry": "B2", "area_percent_of_strongest": 8, "kinetic_energy_and_motion": "C 83%, H 16%; bends C₂₄H₂₀B groups"}, {"frequency_cm-1": 272, "symmetry": "E", "area_percent_of_strongest": 4, "kinetic_energy_and_motion": "C 88%; bends C₂₄H₂₀B groups"}, {"frequency_cm-1": 284, "symmetry": "A1", "area_percent_of_strongest": 39, "kinetic_energy_and_motion": "C 84%, H 16%; bends C₂₄H₂₀B groups"}, {"frequency_cm-1": 315, "symmetry": "B1", "area_percent_of_strongest": "<1", "kinetic_energy_and_motion": "C 86%; bends C₂₄H₂₀B groups"}, {"frequency_cm-1": 410, "symmetry": "E", "area_percent_of_strongest": "<1", "kinetic_energy_and_motion": "C 71%, H 29%; bends C₂₄H₂₀B groups"}, {"frequency_cm-1": 416, "symmetry": "B1", "area_percent_of_strongest": "<1", "kinetic_energy_and_motion": "C 71%, H 29%; bends C₂₄H₂₀B groups"}, {"frequency_cm-1": 473, "symmetry": "E", "area_percent_of_strongest": "<1", "kinetic_energy_and_motion": "C 75%, H 21%; bends C₂₄H₂₀B groups"}, {"frequency_cm-1": 498, "symmetry": "B2", "area_percent_of_strongest": "<1", "kinetic_energy_and_motion": "C 75%, H 18%; bends C₂₄H₂₀B groups"}, {"frequency_cm-1": 550, "symmetry": "A1", "area_percent_of_strongest": 4, "kinetic_energy_and_motion": "C 77%, H 23%; bends C₂₄H₂₀B groups"}, {"frequency_cm-1": 610, "symmetry": "B2", "area_percent_of_strongest": 15, "kinetic_energy_and_motion": "C 75%; bends C₂₄H₂₀B groups"}, {"frequency_cm-1": 628, "symmetry": "E", "area_percent_of_strongest": 2, "kinetic_energy_and_motion": "C 85%; bends C₂₄H₂₀B groups"}, {"frequency_cm-1": 635, "symmetry": "B1", "area_percent_of_strongest": 4, "kinetic_energy_and_motion": "C 92%; bends C₂₄H₂₀B groups"}, {"frequency_cm-1": 638, "symmetry": "E", "area_percent_of_strongest": "<1", "kinetic_energy_and_motion": "C 88%; bends C₂₄H₂₀B groups"}, {"frequency_cm-1": 681, "symmetry": "A1", "area_percent_of_strongest": 6, "kinetic_energy_and_motion": "C 92%"}, {"frequency_cm-1": 729, "symmetry": "E", "area_percent_of_strongest": "<1", "kinetic_energy_and_motion": "H 50%, C 50%; bends C₂₄H₂₀B groups"}, {"frequency_cm-1": 734, "symmetry": "B2", "area_percent_of_strongest": "<1", "kinetic_energy_and_motion": "H 66%, C 34%; bends C₂₄H₂₀B groups"}, {"frequency_cm-1": 738, "symmetry": "A1", "area_percent_of_strongest": 2, "kinetic_energy_and_motion": "H 59%, C 41%; bends C₂₄H₂₀B groups"}, {"frequency_cm-1": 756, "symmetry": "E", "area_percent_of_strongest": "<1", "kinetic_energy_and_motion": "C 48%, H 47%; bends C₂₄H₂₀B groups"}, {"frequency_cm-1": 763, "symmetry": "B2", "area_percent_of_strongest": "<1", "kinetic_energy_and_motion": "C 69%, H 26%; bends C₂₄H₂₀B groups"}, {"frequency_cm-1": 795, "symmetry": "A1", "area_percent_of_strongest": 3, "kinetic_energy_and_motion": "C 60%, H 40%; bends C₂₄H₂₀B groups"}, {"frequency_cm-1": 862, "symmetry": "E", "area_percent_of_strongest": "<1", "kinetic_energy_and_motion": "B 53%, C 34%"}, {"frequency_cm-1": 871, "symmetry": "B2", "area_percent_of_strongest": 10, "kinetic_energy_and_motion": "C 37%, B 36%, H 27%; bends C₂₄H₂₀B groups"}, {"frequency_cm-1": 880, "symmetry": "E", "area_percent_of_strongest": "<1", "kinetic_energy_and_motion": "H 77%, C 22%; bends C₂₄H₂₀B groups"}, {"frequency_cm-1": 882, "symmetry": "B1", "area_percent_of_strongest": "<1", "kinetic_energy_and_motion": "H 79%, C 21%; bends C₂₄H₂₀B groups"}, {"frequency_cm-1": 938, "symmetry": "E", "area_percent_of_strongest": "<1", "kinetic_energy_and_motion": "H 70%, C 29%; bends C₂₄H₂₀B groups"}, {"frequency_cm-1": 944, "symmetry": "B2", "area_percent_of_strongest": "<1", "kinetic_energy_and_motion": "H 56%, C 37%; bends C₂₄H₂₀B groups"}, {"frequency_cm-1": 954, "symmetry": "A1", "area_percent_of_strongest": "<1", "kinetic_energy_and_motion": "H 71%, C 29%; bends C₂₄H₂₀B groups"}, {"frequency_cm-1": 994, "symmetry": "E", "area_percent_of_strongest": "<1", "kinetic_energy_and_motion": "H 71%, C 29%; bends C₂₄H₂₀B groups"}, {"frequency_cm-1": 999, "symmetry": "B1", "area_percent_of_strongest": "<1", "kinetic_energy_and_motion": "H 71%, C 29%; bends C₂₄H₂₀B groups"}, {"frequency_cm-1": 1010, "symmetry": "A1", "area_percent_of_strongest": 41, "kinetic_energy_and_motion": "H 59%, C 41%; bends C₂₄H₂₀B groups"}, {"frequency_cm-1": 1012, "symmetry": "B2", "area_percent_of_strongest": 2, "kinetic_energy_and_motion": "C 76%, H 23%; bends C₂₄H₂₀B groups"}, {"frequency_cm-1": 1013, "symmetry": "B2", "area_percent_of_strongest": "<1", "kinetic_energy_and_motion": "H 65%, C 35%; bends C₂₄H₂₀B groups"}, {"frequency_cm-1": 1014, "symmetry": "E", "area_percent_of_strongest": 3, "kinetic_energy_and_motion": "H 52%, C 48%; bends C₂₄H₂₀B groups"}, {"frequency_cm-1": 1015, "symmetry": "E", "area_percent_of_strongest": 6, "kinetic_energy_and_motion": "C 64%, H 36%; bends C₂₄H₂₀B groups"}, {"frequency_cm-1": 1020, "symmetry": "A1", "area_percent_of_strongest": 64, "kinetic_energy_and_motion": "C 71%, H 29%; bends C₂₄H₂₀B groups"}, {"frequency_cm-1": 1046, "symmetry": "B2", "area_percent_of_strongest": "<1", "kinetic_energy_and_motion": "C 60%, H 39%"}, {"frequency_cm-1": 1046, "symmetry": "E", "area_percent_of_strongest": 3, "kinetic_energy_and_motion": "C 63%, H 35%"}, {"frequency_cm-1": 1048, "symmetry": "A1", "area_percent_of_strongest": 24, "kinetic_energy_and_motion": "C 69%, H 31%"}, {"frequency_cm-1": 1092, "symmetry": "E", "area_percent_of_strongest": "<1", "kinetic_energy_and_motion": "H 54%, C 46%; bends C₂₄H₂₀B groups"}, {"frequency_cm-1": 1096, "symmetry": "B1", "area_percent_of_strongest": "<1", "kinetic_energy_and_motion": "H 56%, C 44%; bends C₂₄H₂₀B groups"}, {"frequency_cm-1": 1126, "symmetry": "A1", "area_percent_of_strongest": 14, "kinetic_energy_and_motion": "C 73%, H 27%"}, {"frequency_cm-1": 1135, "symmetry": "E", "area_percent_of_strongest": 4, "kinetic_energy_and_motion": "C 62%, H 23%, B 15%"}, {"frequency_cm-1": 1166, "symmetry": "B2", "area_percent_of_strongest": "<1", "kinetic_energy_and_motion": "C 61%, B 22%, H 17%"}, {"frequency_cm-1": 1174, "symmetry": "E", "area_percent_of_strongest": "<1", "kinetic_energy_and_motion": "H 92%; bends C₂₄H₂₀B groups"}, {"frequency_cm-1": 1175, "symmetry": "B1", "area_percent_of_strongest": 3, "kinetic_energy_and_motion": "H 91%; bends C₂₄H₂₀B groups"}, {"frequency_cm-1": 1198, "symmetry": "E", "area_percent_of_strongest": 2, "kinetic_energy_and_motion": "H 86%; bends C₂₄H₂₀B groups"}, {"frequency_cm-1": 1198, "symmetry": "A1", "area_percent_of_strongest": 8, "kinetic_energy_and_motion": "H 86%; bends C₂₄H₂₀B groups"}, {"frequency_cm-1": 1201, "symmetry": "B2", "area_percent_of_strongest": 4, "kinetic_energy_and_motion": "H 86%; bends C₂₄H₂₀B groups"}, {"frequency_cm-1": 1316, "symmetry": "E", "area_percent_of_strongest": "<1", "kinetic_energy_and_motion": "C 65%, H 34%; stretches C–C antisymmetrically"}, {"frequency_cm-1": 1317, "symmetry": "B1", "area_percent_of_strongest": "<1", "kinetic_energy_and_motion": "C 65%, H 35%; stretches C–C antisymmetrically"}, {"frequency_cm-1": 1348, "symmetry": "B1", "area_percent_of_strongest": "<1", "kinetic_energy_and_motion": "C 57%, H 43%"}, {"frequency_cm-1": 1355, "symmetry": "E", "area_percent_of_strongest": "<1", "kinetic_energy_and_motion": "C 57%, H 43%"}, {"frequency_cm-1": 1452, "symmetry": "E", "area_percent_of_strongest": "<1", "kinetic_energy_and_motion": "C 56%, H 43%"}, {"frequency_cm-1": 1458, "symmetry": "B1", "area_percent_of_strongest": "<1", "kinetic_energy_and_motion": "C 57%, H 43%; stretches C–C"}, {"frequency_cm-1": 1500, "symmetry": "E", "area_percent_of_strongest": "<1", "kinetic_energy_and_motion": "C 54%, H 46%"}, {"frequency_cm-1": 1504, "symmetry": "B2", "area_percent_of_strongest": "<1", "kinetic_energy_and_motion": "C 55%, H 45%"}, {"frequency_cm-1": 1505, "symmetry": "A1", "area_percent_of_strongest": "<1", "kinetic_energy_and_motion": "C 55%, H 45%"}, {"frequency_cm-1": 1588, "symmetry": "E", "area_percent_of_strongest": 2, "kinetic_energy_and_motion": "C 86%; stretches C–C"}, {"frequency_cm-1": 1590, "symmetry": "B1", "area_percent_of_strongest": 1, "kinetic_energy_and_motion": "C 86%; stretches C–C"}, {"frequency_cm-1": 1604, "symmetry": "E", "area_percent_of_strongest": 12, "kinetic_energy_and_motion": "C 89%; stretches C–C"}, {"frequency_cm-1": 1607, "symmetry": "B2", "area_percent_of_strongest": 19, "kinetic_energy_and_motion": "C 88%; stretches C–C"}, {"frequency_cm-1": 1609, "symmetry": "A1", "area_percent_of_strongest": 4, "kinetic_energy_and_motion": "C 89%; stretches C–C"}, {"frequency_cm-1": 3126, "symmetry": "B2", "area_percent_of_strongest": 1, "kinetic_energy_and_motion": "H 92%; stretches C–H"}, {"frequency_cm-1": 3127, "symmetry": "E", "area_percent_of_strongest": "<1", "kinetic_energy_and_motion": "H 92%; stretches C–H"}, {"frequency_cm-1": 3128, "symmetry": "A1", "area_percent_of_strongest": 5, "kinetic_energy_and_motion": "H 92%; stretches C–H"}, {"frequency_cm-1": 3132, "symmetry": "B1", "area_percent_of_strongest": 12, "kinetic_energy_and_motion": "H 92%; stretches C–H"}, {"frequency_cm-1": 3132, "symmetry": "E", "area_percent_of_strongest": 9, "kinetic_energy_and_motion": "H 92%; stretches C–H"}, {"frequency_cm-1": 3158, "symmetry": "B2", "area_percent_of_strongest": 27, "kinetic_energy_and_motion": "H 92%; stretches C–H"}, {"frequency_cm-1": 3158, "symmetry": "E", "area_percent_of_strongest": 11, "kinetic_energy_and_motion": "H 92%; stretches C–H"}, {"frequency_cm-1": 3158, "symmetry": "A1", "area_percent_of_strongest": 8, "kinetic_energy_and_motion": "H 92%; stretches C–H"}, {"frequency_cm-1": 3161, "symmetry": "E", "area_percent_of_strongest": 5, "kinetic_energy_and_motion": "H 92%; stretches C–H"}, {"frequency_cm-1": 3162, "symmetry": "B1", "area_percent_of_strongest": 8, "kinetic_energy_and_motion": "H 92%; stretches C–H"}, {"frequency_cm-1": 3163, "symmetry": "B2", "area_percent_of_strongest": 4, "kinetic_energy_and_motion": "H 91%; stretches C–H"}, {"frequency_cm-1": 3163, "symmetry": "E", "area_percent_of_strongest": 12, "kinetic_energy_and_motion": "H 92%; stretches C–H"}, {"frequency_cm-1": 3165, "symmetry": "A1", "area_percent_of_strongest": 98, "kinetic_energy_and_motion": "H 92%; stretches C–H"}], "optical_modes_by_where_symmetry_allows_them": {"Raman": "18A1 + 15B1", "Raman and infrared": "19B2 + 34E", "neither Raman nor infrared": "15A2"}, "mean_electronic_permittivity": 2.69}, "ground_state": {"method": "r²SCAN+rVV10", "program": "dft", "energy_above_hull_meV_per_atom": 133, "magnetic_order": "none"}, "notes_on_the_results": {"notes": ["The line at 3165 cm⁻¹ is 98% as strong as the strongest, so a small error could make them change places.", "In the vibration at 113 cm⁻¹, with the largest move of an atom taken as 0.1 Å, the first-order changes of length include +0.01 to +0.07 Å for Cs–C (3.40 to 3.49 Å long, and changing most at 3.49).", "For the three strongest lines, the sites with at least 15% of the kinetic energy are: C4 (43%) and C2 (37%) in the A1 line at 113 cm⁻¹; H2 (66%) in the A1 line at 3165 cm⁻¹; C4 (38%) and C2 (35%) in the B2 line at 125 cm⁻¹. An element's sites are numbered in the structure's order.", "The remaining notes are on the crystal's structure and ground state.", "Its volume ends 6% smaller than in the measured structure from which it began. The calculation leaves out thermal and zero-point expansion."]}, "run_times": {"this_property": ["r²SCAN+rVV10 finite-difference Γ-point phonons with their ground state (46 atoms, 3×3×3 k-mesh): 3.7 min on 16 vCPUs (Intel Xeon).", "r²SCAN DFPT permittivity and Born charges with their ground state (46 atoms, 3×3×3 k-mesh, further k-points of its own for the field's response): 17 s on 16 vCPUs (AMD EPYC).", "r²SCAN DFPT Raman tensors and χ⁽²⁾ with their ground state (46 atoms, 2×2×2 k-mesh, 3×3×3 k-mesh for the density and further k-points of its own for the field's response): 31 s on 16 vCPUs (AMD EPYC).", "Together these used 72 vCPU-minutes."]}}